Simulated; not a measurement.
{"formula": "TaSi2", "space_group": "P6_222", "property": "a calculation that gave no result", "of": {"calculation": "a core-hole calculation", "settings": {"element": "Ta"}}, "method": {"name": "a core-hole calculation, for the crystal as relaxed in r²SCAN", "program": "VASP 6.6.1"}, "structure": {"cell": {"a": 4.78, "c": 6.555}, "sites": [["Ta", "3c", 0.5, 0, 0], ["Si", "6i", 0.1583, 0.3166, 0]], "relaxed_in": "r²SCAN", "starting_structure": "a calculated one from the Materials Project"}, "ground_state": {"method": "r²SCAN", "program": "our DFT code", "energy_above_hull_meV_per_atom": 0, "magnetic_order": "none"}, "notes_on_the_results": {"notes": ["The electrons did not reach self-consistency."]}, "run_times": {"this_calculation": ["VASP, r²SCAN ground state with its core levels (9 atoms, 968 k-points): 57 s on 16 vCPUs (Intel Xeon).", "VASP, r²SCAN ΔSCF core-level binding energy from a ground state and a core-hole run, with its SCF unconverged (54 atoms, 48 k-points): 2.2 h on 16 vCPUs (AMD EPYC).", "Together these used 35 vCPU-hours."]}}